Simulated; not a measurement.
{"formula": "Ni2WSe4", "space_group": "I-42m", "property": "Bader charges", "method": {"name": "r²SCAN+rVV10, with Bader's analysis of the density", "program": "our DFT code", "known_error": "In our tests on over 100 crystals, our DFT code's and VASP's mean charges of an element differed by 0.01 e in the median, and by about 0.3 e at most, in perchlorates, where our DFT code's match a calculation with all the electrons."}, "notes": ["A Bader charge is not an oxidation state: in a salt it's usually smaller, and in an alloy it also counts how the atoms share the space.", "Our own script averages the atoms' charges, and gives any maximum of the density on a bond between two like atoms of a non-metal or metalloid to those atoms.", "Electrons between the atoms, as in an electride, count as an atom's unless the density has a maximum there.", "The values leave out spin–orbit coupling.", "The remaining notes are on the crystal's structure and ground state.", "Without a U, r²SCAN+rVV10 can turn an insulating sulfide or selenide with moments into a metal, as r²SCAN did GaV₄S₈ in our tests, though most such metals had no gap in HSE06 either.", "r²SCAN+rVV10 can give a metal moments that are too large, or that the real one lacks, and can choose the wrong order."], "structure": {"cell": {"a": 5.47, "c": 10.568}, "sites": [["Ni", "4c", 0, 0.5, 0], ["W", "2a", 0, 0, 0], ["Se", "8i", 0.2471, 0.2471, 0.374]], "relaxed_in": "r²SCAN+rVV10", "starting_structure": "a calculated one from the Alexandria database"}, "values": {"mean_charges_e": {"Ni": 0.34, "W": 1.27, "Se": -0.49}, "mean_basin_volumes_Å3": {"Ni": 13.6, "W": 16.1, "Se": 28.7}}, "ground_state": {"method": "r²SCAN+rVV10", "program": "our DFT code", "energy_above_hull_meV_per_atom": 133, "magnetic_order": "antiferromagnetic"}, "run_times": {"this_property": ["Our DFT code, r²SCAN+rVV10 single point with Bader charges (14 atoms, 300 k-points, spin-polarised): 76 s on 16 vCPUs (AMD EPYC)."]}}